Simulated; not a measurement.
{"formula": "CsH2PO4", "space_group": "P2_1/m", "property": "relaxed structure and ground state", "method": {"name": "revPBE+D3", "program": "dft", "in_general": "The crystal is relaxed with density functional theory in a plane-wave PAW code, using revPBE+D3, with spin. That is revPBE, a GGA functional, with the D3(BJ) correction for dispersion forces. DFT starts from a learned potential's guess (PET-MAD or PET-OMat) where that lies near the starting structure, and from the starting structure too where the guess goes far. A few collinear magnetic orders are tried wherever a moment survives, and the relaxation keeps the starting symmetry unless such an order lowers it. All this is at 0 K, for perfectly ordered crystals, without zero-point energy, spin–orbit coupling or a Hubbard U.", "caveats": ["In the real crystal, the H of each of the shortest hydrogen bonds lies in one of two places at random. Here it lies midway between them."]}, "values": {"volume_Å3_per_atom": 15.03, "density_g_per_cm3": 3.17, "formation_energy_eV_per_atom": -1.793, "band_gap_eV": 5.43, "least_direct_gap_eV": 5.54, "magnetic_order": "none"}, "structure": {"cell": {"a": 4.953, "b": 6.447, "c": 7.888, "beta": 107.31}, "sites": [["Cs", "2e", 0.4681, 0.25, 0.7358], ["H", "2a", 0, 0, 0], ["H", "2e", 0.6737, 0.25, 0.3508], ["P", "2e", 0.0255, 0.25, 0.2316], ["O", "2e", 0.3436, 0.25, 0.3157], ["O", "2e", 0.8871, 0.25, 0.3914], ["O", "4f", 0.0892, 0.5509, 0.8798]], "relaxed_in": "revPBE+D3", "starting_structure": "a calculated one from the Materials Project", "before_relaxation": {"space_group": "P2_1/m", "cell": {"a": 4.949, "b": 6.589, "c": 8.039, "beta": 107.82}, "sites": [["Cs", "2e", 0.4494, 0.25, 0.7318], ["H", "2a", 0, 0, 0], ["H", "2e", 0.6723, 0.25, 0.345], ["P", "2e", 0.0316, 0.25, 0.2298], ["O", "2e", 0.3501, 0.25, 0.318], ["O", "2e", 0.8885, 0.25, 0.3828], ["O", "4f", 0.0796, 0.5555, 0.8802]]}}, "measured": ["Measured at an unlisted temperature, in space group P2_1: a = 4.883 Å, b = 6.372 Å, c = 7.906 Å and β = 107.73° (Itoh et al., Journal of the Physical Society of Japan 52, 2626, 1983; COD 1535907). That crystal had deuterium in place of hydrogen. The relaxed volume is 2.6% larger. The relaxed crystal is more symmetric than the measured one: its cell's shape differs by strains of up to 1.1%, and its atoms are displaced by up to 0.22 Å."], "notes_on_the_results": {"notes": ["Relaxed CsH₂PO₄: space group P2_1/m, 16 atoms in the primitive cell, 15.03 Å³ per atom, 3.17 g/cm³", "Neighbours: Cs has 13 O at 3.14 to 3.88 Å. H1 has 2 O at 1.20 Å (180° apart). H2 has 1 O at 1.01 Å, and faces 1 O at 1.58 Å (O–H···O 172°). P has 4 O (1 at 1.52, 2 at 1.56 and 1 at 1.60 Å). O1 has 1 P at 1.52 Å and 3 Cs (1 at 3.18 and 2 at 3.41 Å). O2 has 1 H at 1.01 Å, 1 P at 1.60 Å and 4 Cs (1 at 3.32, 2 at 3.67 and 1 at 3.88 Å). O3 has 1 H at 1.20 Å, 1 P at 1.56 Å and 3 Cs (1 at 3.14, 1 at 3.42 and 1 at 3.53 Å). The shortest Cs–P distance is 3.93 Å.", "Formation energy: −1.793 eV per atom, from bcc Cs (space group Im-3m), H₂ molecules, black P (space group Cmce; measured enthalpies start from red P or else from white P, which lies higher) and O₂ molecules.", "Magnetism: no moments survive from a start with parallel spins.", "Band gap (revPBE+D3): 5.43 eV, indirect, from the zone-boundary point k = (0.5, 0, 0) to Γ. The least direct gap is 5.54 eV, at Γ. Here k is in the reciprocal axes of the conventional cell."]}, "run_times": {"this_calculation": ["The learned potential PET-MAD, first guess at the structure, which DFT may not use (16 atoms): 13 s on 4 vCPUs (Intel Xeon).", "revPBE+D3 single point, 2 runs (16 atoms): 6 s (40 k-points, spin-polarised) and 8 s (162 k-points) on 4 vCPUs (AMD EPYC).", "revPBE+D3 relaxation (16 atoms, 40 k-points, 8 steps): 10 s on 4 vCPUs (AMD EPYC).", "revPBE+D3 single point with band energies (16 atoms, 40 k-points, bands at 104 k-points): 10 s on 16 vCPUs (Intel Xeon).", "revPBE+D3 single point with band energies (16 atoms, 40 k-points, bands at 26 k-points): 5 s on 4 vCPUs (AMD EPYC).", "s-dftd3, D3 dispersion energies at several volumes (16 atoms): 1 s on 4 vCPUs (Intel Xeon).", "Together these used 5.5 vCPU-minutes."]}}